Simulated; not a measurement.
{"formula": "MgPt2", "space_group": "Pnma", "property": "Bader charges", "method": {"name": "r²SCAN, with Bader's analysis of the density", "program": "our DFT code", "known_error": "In our tests on over 100 crystals, our DFT code's and VASP's mean charges of an element differed by 0.01 e in the median, and by about 0.3 e at most, in perchlorates, where our DFT code's match a calculation with all the electrons."}, "notes": ["A Bader charge is not an oxidation state: in a salt it's usually smaller, and in an alloy it also counts how the atoms share the space.", "Our own script averages the atoms' charges, and gives any maximum of the density on a bond between two like atoms of a non-metal or metalloid to those atoms.", "Electrons between the atoms, as in an electride, count as an atom's unless the density has a maximum there.", "The values leave out spin–orbit coupling."], "structure": {"cell": {"a": 5.54, "b": 3.985, "c": 8.35}, "sites": [["Mg", "4c", 0.14, 0.25, 0.0942], ["Pt", "4c", 0.1118, 0.25, 0.7587], ["Pt", "4c", 0.1285, 0.25, 0.4207]], "relaxed_in": "r²SCAN", "starting_structure": "a calculated one from the Alexandria database"}, "values": {"mean_charges_e": {"Mg": 1.64, "Pt": -0.82}, "mean_basin_volumes_Å3": {"Mg": 5.0, "Pt": 20.5}}, "ground_state": {"method": "r²SCAN", "program": "our DFT code", "energy_above_hull_meV_per_atom": 18, "magnetic_order": "none"}, "notes_on_the_results": {"notes": ["The remaining notes are on the crystal's structure and ground state.", "Another structure of this formula, one from Alexandria in space group I4_1/amd, lies 18 meV per atom below the crystal."]}, "run_times": {"this_property": ["Our DFT code, r²SCAN single point with Bader charges (12 atoms, 500 k-points): 15 s on 16 vCPUs (Intel Xeon)."]}}